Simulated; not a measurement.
{"formula": "SrZnIn2", "space_group": "Cmcm", "property": "optical response and colour of a metal", "method": {"name": "r²SCAN", "program": "dft", "known_error": "In our tests on 21 metals, its reflectance near 633 nm missed the measured one by 4 percentage points in the median, but by 19 to 28 in copper, TiN and AuAl₂, and in an earlier test by 38 in VN."}, "notes": ["The spectrum is that of independent particles, without local fields or spin–orbit coupling. The free electrons' damping isn't calculated, but taken as 0.1 eV. The transitions between bands are smeared by 0.1 eV, and their lifetimes, which would smooth peaks and dips, are left out.", "A reflectance is a flat surface's at normal incidence, and the colour is that of its mirror reflection in daylight. They and ε are means over polarisations. The film is free-standing and has that mean ε, and the sunlight is AM1.5G. The sphere is far smaller than the wavelength, and a value for a range is a mean over photon energy. The dip is the lowest clear local minimum from 390 to 750 nm, and its place is only rough.", "The lowest plasmon is taken as the first energy at which ε₁ rises through zero with an ε₂ under 2, or under 5 if that zero is sharp. The strongest peak of energy loss can lie far higher. Over 8 eV ε₁ often grazes zero, so the plasmon can be many eV wide, and another zero could have counted. Its energy hasn't been tested against measurement."], "values": {"unscreened_plasma_energy_of_free_electrons_eV": 5.0, "least_unscreened_plasma_energy_over_polarisations_eV": 3.46, "polarisation_of_plasmon_and_onset": "along a", "lowest_plasmon_eV": 10.98, "interband_onset_eV": null, "reflectance_percent": {"450 nm": 54, "550 nm": 55, "633 nm": 54, "650 nm": 54}, "permittivity_at_633_nm": {"ε1": -1.6, "ε2": 17}, "dip_in_reflectance": {"wavelength_nm": 410, "reflectance_percent": 53}, "interband_ε2": {"0.5 eV": 27, "0.75 eV": 23, "1 eV": 23, "1.25 eV": 25, "1.5 eV": 24, "2 eV": 17, "3 eV": 13, "5 eV": 4.3}, "plasmonic_quality_−ε1/ε2_at_633_nm": 0.1, "colour_CIELAB": {"L*": 79, "a*": -1, "b*": 1, "C*": 2}, "sunlight_absorbed_by_an_opaque_piece_percent": 39, "daylight_through_a_10_nm_film_percent": 26, "width_of_hyperbolic_range_eV": 0.0, "absorption_of_a_small_sphere_in_water_um2_per_um3": {"400 to 700 nm": 18, "700 to 1350 nm": 6.2}, "mean_interband_ε2_from_800_to_2500_nm": 24}, "structure": {"cell": {"a": 4.416, "b": 20.328, "c": 4.727}, "sites": [["Sr", "4c", 0, 0.11, 0.25], ["Zn", "4c", 0, 0.331, 0.25], ["In", "4c", 0, 0.4627, 0.25], ["In", "4c", 0, 0.7478, 0.25]], "relaxed_in": "r²SCAN", "starting_structure": "a calculated one from the Alexandria database"}, "ground_state": {"method": "r²SCAN", "program": "dft", "energy_above_hull_meV_per_atom": 46, "magnetic_order": "none"}, "notes_on_the_results": {"notes": ["The free electrons' plasma energy is 5.00 eV (5.9 along a, 3.5 along b and 5.3 along c). The plasmon is given for light polarised along a, where the crystal conducts best. With the transitions between bands, the lowest plasmon lies at 10.98 eV, where that polarisation's ε₁ rises through zero and ε₂, with the free electrons' part, is 0.37.", "For light polarised along a, the ε₂ of the transitions between bands is already over 1 at 0.3 eV, the lowest energy that is looked at, so no onset is given. A clear window, in which it stays under 1 just above the plasmon, is looked for only where the plasmon lies under 5 eV.", "At 633 nm, by axis, ε is −5.4 + 12i along a, 2.8 + 18i along b and −2.4 + 20i along c. Depending on the polarisation, it reflects 56% along a, 50% along b and 56% along c, a contrast of 6 points.", "The absorption of a small sphere of it in water has no strong, clear peak between 0.5 and 5 eV, but rises to 121 μm² per μm³ by 5 eV. The sphere's plasmon needs ε₁ near −3.5 and a small ε₂.", "From 1.76 eV to 2.34 eV, ε₁ is negative for one polarisation and positive for another, and that is the widest of several such stretches. But to count as hyperbolic it has to be larger in size than ε₂ in both, and no such range is 0.05 eV wide. Within that stretch it comes nearest at 1.88 eV, where ε is −6.8 + 13i along a, 3.1 + 17i along b and −3.3 + 19i along c."]}, "run_times": {"this_property": ["r²SCAN single point with independent-particle optics (8 atoms, 320 k-points, 160-point k-mesh for the optics, 119 bands, k·p interpolation between the k-points): 97 s on 4 vCPUs (AMD EPYC)."]}}